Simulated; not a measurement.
{"material": "amorphous B₆₇Si₂₄N₉ at 2.292 g/cm³", "family": "covalent amorphous films", "design": {"base": "B", "second": "N", "second_percent": 9, "third": "Si", "third_percent": 24, "fourth": null, "fourth_percent": 0, "packing": 91}, "nominal_atomic_percent": {"B": 67.0, "N": 9.0, "Si": 24.0}, "method": "One cell of this glass, which learned potentials quenched from the melt and DFT then relaxed. One cell's values scatter about the glass's. Springs hindered gas molecules from forming while it was hot, and where there is Si they also hinder any O from bonding to C or H. The density is an input. So fast a quench leaves far more dangling bonds than a real film has, and the composition may really crystallise or unmix. VASP then calculated the cells in r²SCAN+rVV10 at one k-point, without spin. A cell counts as relaxed if no force is over 0.15 eV/Å. A learned potential proposes how the ions follow a strain or a field, and directions in which it slides are pinned. That can leave one cell's modulus a fifth too high. The moduli are Voigt's averages, an upper bound. Neighbours are counted within 0.4 Å of the sum of their covalent radii but not across four-membered rings, and their means are over the atoms other than hydrogen. The mean bond length averages each kind of bond's median, and leaves out bonds to hydrogen. The formation energy is from the elements' crystals and molecules, whose runs had their own cutoff and k-meshes, with no correction. The electrons' responses are plain r²SCAN's. The spectrum is of independent electrons on a finer mesh, with the empty bands raised by HSE06's shift. The index is at 633 nm, from ε∞ in a finite field, with that spectrum's dispersion. A defect's absorption can pull a cell's index below √ε∞.", "check_against_measurements": {"summary": "Against measurements on deposited films, at their measured densities, this method's mean error, and its root-mean-square error in a change, were: Young's modulus 15% high and 31% (9 cases, and 4 with no value); index 31% high and 76% (10 cases, and 7 with no value); dielectric constant κ 4% low and 23% (13 cases, and 1 with no value). Over amorphous materials of all sorts, they were 1% high and 2% for 50 bond lengths, and 1% high and 13% for 53 coordination numbers. The index did no better than predicting no change. No formation energy or thermal conductivity was compared.", "properties": {"Young's modulus": {"bar": "missed, with an error in a change of 31%, against a bar of 22% and 143% for predicting no change", "least_change_taken_as_resolved": "37%"}, "dielectric constant κ": {"bar": "missed, with an error in a change of 23%, against a bar of 15% and 40% for predicting no change", "least_change_taken_as_resolved": "27%"}, "mean bond length": {"bar": "missed, with an error in a change of 2.7% among films, against a bar of 2% and 22% for predicting no change", "least_change_taken_as_resolved": "4%"}, "mean coordination number": {"bar": "missed, with an error in a change of 13% (15% among films), against a bar of 10% and 69% for predicting no change", "least_change_taken_as_resolved": "17%"}}, "failed": {"refractive index": "an error in a change of 76%, against a bar of 3.5% and 18% for predicting no change"}}, "atoms_in_the_cell": {"B": 67, "N": 9, "Si": 24}, "density_g_per_cm3": 2.292, "youngs_modulus_gpa": 201.876, "mean_coordination": 4.7, "mean_bond_length_angstrom": 1.876, "formation_energy_ev_per_atom": 0.128, "pressure_gpa": -2.254, "bulk_modulus_gpa": 118.641, "shear_modulus_gpa": 82.981, "hse06_gap_between_levels_at_gamma_ev": 0.498, "failures": ["It gave no response to a field. Its gap in r²SCAN is under 0.25 eV, which is too narrow for a finite field."], "structure_from_the_learned_potential": {"cubic_cell_side_angstrom": 10.337, "positions_angstrom": {"B": [[3.971, 3.995, 4.178], [2.299, 0.138, 7.483], [5.422, 4.85, 4.82], [7.504, 0.318, 2.842], [1.034, 9.434, 3.708], [3.127, 3.207, 5.502], [4.804, 6.012, 6.074], [10.178, 9.365, 8.749], [5.966, 4.172, 10.168], [2.402, 2.54, 1.413], [0.107, 1.419, 5.106], [4.917, 8.227, 9.682], [9.18, 3.348, 2.663], [9.521, 8.645, 7.072], [2.46, 10.154, 4.273], [8.725, 5.348, 5.636], [2.495, 4.776, 4.811], [1.883, 9.479, 5.855], [5.253, 6.27, 1.649], [5.596, 1.681, 2.439], [8.767, 3.861, 1.159], [10.328, 0.904, 0.633], [9.917, 0.007, 4.2], [1.682, 1.118, 0.678], [6.444, 5.298, 2.457], [2.327, 7.663, 1.542], [2.78, 8.818, 7.359], [7.015, 6.513, 1.232], [3.031, 6.044, 6.066], [0.757, 1.605, 9.531], [9.362, 9.794, 10.301], [4.065, 3.368, 7.021], [0.779, 0.45, 8.32], [1.189, 5.068, 3.675], [7.977, 9.264, 0.727], [2.408, 4.461, 6.567], [1.652, 9.29, 8.802], [3.51, 5.195, 9.253], [7.658, 2.5, 8.62], [6.149, 10.247, 7.105], [3.644, 0.995, 8.126], [3.898, 5.785, 4.505], [10.236, 9.716, 5.8], [7.896, 4.49, 4.414], [6.84, 5.699, 9.888], [5.437, 4.485, 6.688], [4.901, 5.462, 10.336], [8.091, 6.064, 8.631], [5.357, 4.439, 1.41], [6.081, 0.783, 1.103], [8.263, 7.665, 1.47], [0.841, 0.569, 6.574], [0.541, 3.2, 9.083], [4.95, 3.227, 5.464], [5.458, 9.31, 5.101], [2.186, 7.469, 6.534], [0.894, 8.281, 2.476], [9.889, 5.943, 8.677], [9.624, 7.184, 2.365], [8.912, 5.348, 7.271], [0.885, 1.576, 2.107], [9.652, 0.011, 7.391], [8.959, 2.277, 5.02], [1.03, 0.853, 3.633], [7.232, 4.688, 1.021], [3.841, 5.122, 7.48], [5.721, 7.014, 0.13]], "N": [[6.551, 1.304, 3.421], [7.843, 1.867, 5.798], [5.794, 0.188, 5.757], [6.636, 4.988, 3.897], [5.562, 0.966, 10.137], [8.778, 10.169, 3.262], [4.315, 2.254, 8.054], [7.102, 10.216, 1.498], [8.652, 3.257, 3.941]], "Si": [[9.938, 6.217, 4.151], [3.374, 6.987, 10.152], [5.96, 7.63, 6.076], [7.925, 1.028, 7.373], [4.337, 10.205, 9.719], [2.261, 9.478, 0.408], [10.22, 4.791, 10.321], [3.88, 7.115, 2.842], [6.263, 1.733, 5.065], [0.699, 7.517, 8.102], [0.548, 4.38, 7.546], [9.549, 9.217, 2.031], [4.096, 9.23, 3.706], [9.1, 2.481, 10.022], [0.941, 3.602, 2.391], [4.16, 3.077, 2.39], [0.97, 6.196, 1.872], [0.463, 7.752, 5.656], [4.817, 8.802, 7.798], [5.72, 2.415, 9.233], [2.146, 1.535, 5.218], [7.18, 4.284, 7.86], [8.015, 7.314, 7.064], [2.189, 3.75, 10.106]]}}, "structure_relaxed_by_dft": {"cubic_cell_side_angstrom": 10.337, "positions_angstrom": {"B": [[3.958, 4.024, 4.168], [2.325, 0.156, 7.468], [5.402, 4.85, 4.826], [7.511, 0.288, 2.83], [1.077, 9.39, 3.588], [3.078, 3.233, 5.478], [4.779, 6.016, 6.074], [10.242, 9.338, 8.752], [5.961, 4.18, 10.136], [2.368, 2.539, 1.433], [0.014, 1.251, 5.077], [4.867, 8.202, 9.757], [9.102, 3.299, 2.69], [9.5, 8.67, 7.043], [2.452, 10.135, 4.274], [8.712, 5.344, 5.685], [2.495, 4.819, 4.792], [1.972, 9.428, 5.89], [5.302, 6.26, 1.716], [5.521, 1.641, 2.513], [8.763, 3.857, 1.164], [10.305, 0.97, 0.565], [9.893, 10.188, 4.133], [1.697, 1.09, 0.688], [6.435, 5.208, 2.464], [2.359, 7.692, 1.479], [2.878, 8.879, 7.353], [7.013, 6.45, 1.302], [3.01, 6.095, 6.054], [0.78, 1.662, 9.496], [9.459, 9.777, 10.254], [4.021, 3.399, 7.0], [0.795, 0.474, 8.3], [1.229, 5.037, 3.631], [8.007, 9.944, 0.477], [2.386, 4.502, 6.545], [1.714, 9.321, 8.774], [3.509, 5.209, 9.23], [7.68, 2.556, 8.628], [6.233, 10.21, 7.199], [3.605, 1.068, 8.112], [3.907, 5.825, 4.515], [10.157, 9.767, 5.806], [7.844, 4.472, 4.513], [6.854, 5.71, 9.88], [5.406, 4.488, 6.677], [4.928, 5.498, 10.287], [8.041, 6.097, 8.624], [5.37, 4.361, 1.396], [5.982, 0.888, 1.104], [8.388, 7.097, 1.833], [0.87, 0.538, 6.546], [0.556, 3.261, 9.047], [4.907, 3.228, 5.457], [5.427, 9.333, 5.139], [2.19, 7.558, 6.508], [0.873, 8.224, 2.418], [9.885, 5.969, 8.724], [9.788, 7.139, 2.528], [8.89, 5.344, 7.33], [0.884, 1.542, 2.107], [9.657, 0.031, 7.425], [8.938, 2.221, 5.039], [0.999, 0.773, 3.621], [7.203, 4.577, 1.02], [3.82, 5.138, 7.457], [5.747, 7.035, 0.21]], "N": [[6.524, 1.218, 3.458], [7.813, 1.869, 5.839], [5.807, 0.154, 5.847], [6.625, 4.942, 3.924], [5.522, 1.067, 10.119], [8.769, 10.035, 3.164], [4.285, 2.31, 8.04], [7.089, 0.023, 1.417], [8.644, 3.25, 3.993]], "Si": [[10.012, 6.13, 4.29], [3.279, 6.982, 10.073], [5.915, 7.606, 6.107], [7.924, 1.037, 7.415], [4.364, 10.257, 9.642], [2.363, 9.484, 0.389], [10.242, 4.831, 0.031], [3.91, 7.134, 2.827], [6.238, 1.707, 5.102], [0.708, 7.52, 8.061], [0.562, 4.479, 7.541], [9.474, 9.024, 1.868], [4.102, 9.252, 3.712], [9.184, 2.539, 9.949], [0.88, 3.542, 2.431], [4.145, 3.079, 2.415], [1.105, 6.181, 1.863], [0.482, 7.851, 5.583], [4.876, 8.784, 7.859], [5.686, 2.491, 9.183], [2.074, 1.548, 5.181], [7.116, 4.321, 7.9], [8.003, 7.325, 7.011], [2.183, 3.755, 10.094]]}}, "run_times": ["melt and quenches on learned NEPs in LAMMPS, and an anneal on PET-MAD-S 1.6, 6 runs (100 atoms): 3,832 to 6,537 s each on 4 vCPUs (AMD EPYC).", "r²SCAN+rVV10 relaxation in VASP, 6 runs (100 atoms): 746 to 1,628 s each on 16 vCPUs (AMD EPYC, Intel Xeon).", "r²SCAN response to a field in VASP, 3 runs (100 atoms): 734 to 915 s each on 16 vCPUs (Intel Xeon).", "r²SCAN+rVV10 force constants in VASP, 3 runs (100 atoms): 358 to 782 s each on 16 vCPUs (AMD EPYC, Intel Xeon).", "r²SCAN+rVV10 elastic constants in VASP, 6 runs (100 atoms): 531 to 1,253 s each on 16 vCPUs (AMD EPYC, Intel Xeon).", "HSE06 levels in VASP, 4 runs (100 atoms): 72 to 93 s each on 16 vCPUs (Intel Xeon).", "r²SCAN optical spectrum in VASP, 4 runs (100 atoms): 286 to 564 s each on 16 vCPUs (AMD EPYC, Intel Xeon).", "r²SCAN response to a field in VASP, with no result: 42 s on 16 vCPUs (Intel Xeon)."]}